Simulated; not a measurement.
{"formula": "LiVO3", "space_group": "C2/c", "property": "elastic stiffness", "method": {"name": "r²SCAN, from the stresses under small strains with the atoms relaxed, at 0 K", "program": "dft", "known_error": "In our tests of r²SCAN on semiconductors and insulators without moments, the bulk modulus was typically 6% from the measured one (167 crystals), and the shear modulus 4%, mostly too high (57)."}, "notes": ["The remaining notes are on the crystal's structure and ground state.", "In a chromate or an alkali metal's vanadate, the gap in r²SCAN can be too wide, as four were by 15 to 23% in our tests."], "caution": "Some of these results are doubtful; see the notes after them.", "values": {"bulk_modulus_GPa": null, "shear_modulus_GPa": null, "young_modulus_GPa": null, "poisson_ratio": null, "elastically_stable": null, "elastic_constants_GPa": null, "density_g_per_cm3": 3.03}, "measured": ["Measured: density 3.005 g/cm³ (single crystal, Archimedes).", "Measured: density 3.0005 g/cm³ (monoclinic)."], "structure": {"cell": {"a": 10.228, "b": 8.348, "c": 5.838, "beta": 111.24}, "sites": [["Li", "4e", 0, 0.0794, 0.25], ["Li", "4e", 0, 0.7214, 0.25], ["V", "8f", 0.2149, 0.4047, 0.2357], ["O", "8f", 0.1119, 0.1116, 0.6635], ["O", "8f", 0.1475, 0.4707, 0.9224], ["O", "8f", 0.1478, 0.2266, 0.221]], "relaxed_in": "r²SCAN", "starting_structure": "a calculated one from the Materials Project"}, "ground_state": {"method": "r²SCAN", "program": "dft", "energy_above_hull_meV_per_atom": 0, "magnetic_order": "none"}, "notes_on_the_results": {"notes": ["A strain of about 1% moves atoms by up to 0.26 Å, too far for the stresses to be taken as linear in it, so there are no reliable elastic constants. The crystal is very soft along that motion, or unstable. Atoms of the site O3, counting that element's sites in the structure's order, move furthest, one of them roughly along [1−11], under the strain ε₅ = −1.5%, ε₆ = +1.5% (x along a and y in the plane of a and b).", "A linear fit to the stresses all the same gives, in GPa, C₁₁ = 99.1, C₁₂ = 29.6, C₁₃ = 48.5, C₂₂ = 54.8, C₂₃ = 33.9, C₃₃ = 100, C₄₄ = −3.3, C₅₅ = 34.1, C₆₆ = −17.8, C₁₅ = 3.7, C₂₅ = −5.8, C₃₅ = −14.1, C₄₆ = 31.3 (atoms relaxed under strains of about 1%, x along a and y in the plane of a and b). By those the crystal would be mechanically unstable. These numbers may be far off, and don't count as results."]}, "run_times": {"this_property": ["r²SCAN relaxation in a fixed cell for the elastic constants, 2 runs (20 atoms, 80 k-points, 6 steps): 22 to 59 s each on 4 vCPUs (Intel Xeon).", "r²SCAN relaxation in a fixed cell for the elastic constants, 4 runs (20 atoms, 80 k-points): from 13 s (6 steps) to 23 s (9 steps) on 16 vCPUs, summing to 77 s.", "r²SCAN relaxation in a fixed cell for the elastic constants, 2 runs (20 atoms, 80 k-points): 4 s (9 steps) and 4 s (10 steps) on one H100 GPU.", "Together these used 26 vCPU-minutes and 8 s of an H100."]}}